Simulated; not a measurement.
{"formula": "TaMnCoGa", "space_group": "F-43m", "property": "dielectric response", "method": {"name": "r²SCAN perturbation theory, at 0 K", "program": "dft", "known_error": "In our tests against measurements, in r²SCAN, electronic permittivities over 5, in transition metals' compounds, were typically 16% too high (12 crystals), and static ones over 40 were from 6 to 130% too high, the largest worst (8, mostly measured at room temperature)."}, "notes": ["The indices and the reflectance, at normal incidence, hold well below the gap and above the vibrations, and the polarisability is by Clausius and Mossotti's relation.", "The listed frequencies are harmonic, at Γ and transverse, with each degenerate set given once. Stability away from Γ wasn't calculated.", "The static permittivity is for a cell that keeps its shape, so it leaves out any part from a piezoelectric strain.", "The values leave out spin–orbit coupling.", "The remaining notes are on the crystal's structure and ground state.", "r²SCAN puts the magnetic metals Cr, Fe and Co too low in energy beside many of their compounds, so one that has been made can seem unstable, most of all where that element is among its competing phases.", "In an intermetallic compound, boride, carbide or silicide of a transition metal, the gap in r²SCAN can be too wide as well as too narrow."], "caution": "Some of these results are doubtful; see the notes after them.", "values": {"static_permittivity": 58.0, "electronic_permittivity": 35.1, "ionic_permittivity": 22.9, "refractive_index": 5.93, "principal_refractive_indices": [5.927, 5.927, 5.927], "birefringence": 0.0, "reflectance_below_the_gap": 0.506, "electronic_polarisability_Å3_per_formula_unit": 11.2, "static_permittivity_tensor": [[58.0, 0, 0], [0, 58.0, 0], [0, 0, 58.0]], "electronic_permittivity_tensor": [[35.1, 0, 0], [0, 35.1, 0], [0, 0, 35.1]], "born_charges_e": [{"site": "Ta", "mean": 6.97}, {"site": "Mn", "mean": -5.31}, {"site": "Co", "mean": -4.77}, {"site": "Ga", "mean": 3.12}], "infrared_active_frequencies_cm-1": [192, 239, 292], "permittivity_that_each_adds": [4.76, 16.6, 1.51], "other_optical_frequencies_cm-1": [], "highest_polar_longitudinal_frequency_cm-1": 315}, "structure": {"cell": {"a": 5.894}, "sites": [["Ta", "4a", 0, 0, 0], ["Mn", "4c", 0.25, 0.25, 0.25], ["Co", "4d", 0.75, 0.75, 0.75], ["Ga", "4b", 0.5, 0.5, 0.5]], "relaxed_in": "r²SCAN", "starting_structure": "a calculated one from the Open Quantum Materials Database"}, "ground_state": {"method": "r²SCAN", "program": "dft", "energy_above_hull_meV_per_atom": 139, "magnetic_order": "none"}, "notes_on_the_results": {"notes": ["The k-mesh may be coarse for the vibrations. It wasn't refined further, since a small error in their forces would change the static permittivity by under 4%.", "The least direct gap is only 0.30 eV in r²SCAN, whose gaps are usually too narrow, so the electronic permittivity and the figures that grow with it may be too large. In our tests r²SCAN's ε∞ was 7% above measurement in GaAs, but 29% in Cu₂O, whose band edge has d states.", "Of the 22.9 that the ions add to the mean permittivity, 16.6 comes from the vibration at 239 cm⁻¹ (kinetic energy 49% Co, 37% Ga and 10% Mn) and 4.76 from that at 192 cm⁻¹ (46% Ta and 43% Ga). The polar vibrations' mean frequency, weighted by what each adds and taken over inverse squares, is 229 cm⁻¹.", "The lowest optical vibration's kinetic energy is 46% Ta and 43% Ga, and the highest one's 70% Mn and 27% Co.", "With so narrow a gap the electronic permittivity can be far off."]}, "run_times": {"this_property": ["r²SCAN DFPT Γ-point phonons, permittivity and Born charges with their ground state (4 atoms, 9×9×9 k-mesh, further k-points of its own for the field's response): 51 s on 4 vCPUs (AMD EPYC)."]}}